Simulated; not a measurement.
{"formula": "FrRbSb3", "space_group": "Fmmm", "property": "Mössbauer parameters", "of": {"nucleus": "121Sb"}, "method": {"name": "r²SCAN+rVV10", "program": "dft", "known_error": "In our tests its isomer shifts missed 16 measured ones by 0.5 mm/s on average, and its quadrupole couplings missed 83 measured ones of various elements, three of them Sb's, by 10% in the median."}, "notes": ["The parameters are for atoms at rest. Velocities are for the γ ray of 37.13 keV. The coupling is eQVzz, for the ground level's tabulated quadrupole moment Q of −543 mb (Stone, IAEA, INDC(NDS)-0833, 2021). A site's number counts its element's sites in the structure's order.", "The isomer shift is against InSb, from the density at the nucleus by a straight line that is fitted to the measured shifts of 16 sites. In our tests that line put InSb itself at +0.47 mm/s, and not at zero. How well it ranks similar crystals hasn't been tested.", "Spin–orbit coupling is left out, which can move the gradients at and beside Sb. In our tests it moved some heavy elements' by next to nothing, and Bi's in Bi₂Se₃ by over half.", "The remaining notes are on the crystal's structure and ground state.", "Nearly all the compounds of Fr from which the hull is built are copies of like elements' compounds, so a missing competing phase is likelier than usual."], "caution": "The crystal's structure or ground state is in some doubt; see the notes after the results.", "values": {"sites": {"Sb1": {"isomer_shift_mm_per_s": -0.85, "quadrupole_coupling_mm_per_s": 12.61, "Vzz_1e21_V_per_m2": -28.8, "asymmetry": 0.6, "Vzz_axis": "along b"}, "Sb2": {"isomer_shift_mm_per_s": -1.18, "quadrupole_coupling_mm_per_s": 12.98, "Vzz_1e21_V_per_m2": -29.6, "asymmetry": 0.46, "Vzz_axis": "along b"}}, "mean_isomer_shift_mm_per_s": -1.07}, "structure": {"cell": {"a": 9.247, "b": 11.248, "c": 17.504}, "sites": [["Fr", "8f", 0.25, 0.25, 0.25], ["Rb", "8h", 0, 0.2395, 0], ["Sb", "8i", 0, 0, 0.1552], ["Sb", "16n", 0.2647, 0, 0.0794]], "relaxed_in": "r²SCAN+rVV10", "starting_structure": "a guess, made by putting other elements into another crystal's structure, with its cell estimated from like compounds, by learned potentials and a fit to DFT's volumes"}, "ground_state": {"method": "r²SCAN+rVV10", "program": "dft", "energy_above_hull_meV_per_atom": 24, "magnetic_order": "none"}, "notes_on_the_results": {"notes": ["By Löwdin's projections, Sb1's valence shell holds 1.73 s and 3.73 p electrons, of which the p orbital along the axis of Vzz holds 1.55 electrons, and the two across it 1.09 each on average; Sb2's valence shell holds 1.74 s and 3.64 p electrons, of which the p orbital along the axis of Vzz holds 1.53 electrons, and the two across it 1.06 each on average. These counts move charge from anions to cations, so they compare only between sites with like neighbours, and to about 0.03 electron. In our tests such counts followed large changes of a gradient, but not always those of about 10%. In a few test crystals an s electron was worth about −19 mm/s of shift, and a p electron +1.", "The remaining notes are on the crystal's structure and ground state.", "In r²SCAN+rVV10, a gap as narrow as this crystal's is often half the real one, or less."]}, "run_times": {"this_property": ["r²SCAN+rVV10 single point with electric field gradients (10 atoms, 96 k-points): 61 s on 4 vCPUs (Intel Xeon).", "r²SCAN+rVV10 single point (10 atoms, 96 k-points): 89 s on 4 vCPUs (Intel Xeon).", "Together these used 10 vCPU-minutes."]}}